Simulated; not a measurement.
{"formula": "Na2YNpSe4", "space_group": "P2/m", "property": "band gap", "method": {"name": "HSE06, without phonons or spin–orbit coupling", "program": "dft", "known_error": "We have no test on such magnets, and in our tests on four magnetic dioxides of actinides HSE06 missed the measured gap by 0.3 eV on average."}, "notes": ["Whether the gap is direct is judged in the zone of the magnetic cell, which is twice as large as the crystal's primitive cell and folds its bands.", "Spin–orbit coupling, which is left out, splits a partly filled f shell, and may change this gap markedly.", "The remaining notes are on the crystal's structure and ground state.", "A partly filled 5f shell has several states in r²SCAN, and a calculation can end in one that is up to 0.1 eV per atom above the lowest, with another gap and another ranking of the magnetic orders.", "The ground state's moments on neptunium are the spins alone, without the orbital moments that spin–orbit coupling brings. The real moments on neptunium, and their order, may be quite different, or they may vanish.", "r²SCAN puts the filled 5f levels of neptunium too high and the empty ones too low, so the real gap may be much wider than r²SCAN's.", "r²SCAN+rVV10 can choose the wrong magnetic order, or give one to a crystal that really has none."], "caution": "Some of these results are doubtful; see the notes after them.", "values": {"band_gap_eV": 1.6, "gap_type": "indirect, but nearly direct", "least_direct_gap_eV": 1.62, "band_gap_with_spin_orbit_eV": null}, "structure": {"cell": {"a": 7.244, "b": 4.177, "c": 7.26, "beta": 109.43}, "sites": [["Na", "1a", 0, 0, 0], ["Na", "1e", 0.5, 0.5, 0], ["Y", "1f", 0, 0.5, 0.5], ["Np", "1g", 0.5, 0, 0.5], ["Se", "2m", 0.2391, 0, 0.7345], ["Se", "2n", 0.248, 0.5, 0.2632]], "relaxed_in": "r²SCAN+rVV10", "starting_structure": "a calculated one from the Alexandria database"}, "ground_state": {"method": "r²SCAN+rVV10", "program": "dft", "energy_above_hull_meV_per_atom": 3, "band_gap_eV": 0.76, "band_gap_with_spin_orbit_eV": 0.61, "magnetic_order": "antiferromagnetic", "kind_of_order_is_decided_in_this_method": false}, "notes_on_the_results": {"notes": ["HSE06's state is the lower of two that were found with the d or f orbitals filled differently, by 1 meV per atom.", "HSE06 with spin–orbit coupling isn't set up here for magnets. The change that the coupling makes in r²SCAN+rVV10 would leave a gap of 1.45 eV, but what it does to this partly filled shell there needn't hold in HSE06."]}, "run_times": {"this_property": ["HSE06 single point with band energies, 2 runs (16 atoms, 20 k-points, bands at 4 k-points, spin-polarised): 13 to 15 min each on 16 vCPUs (Intel Xeon).", "PBEsol+U single point, 2 runs (16 atoms, 6 k-points, spin-polarised): 17 to 24 s each on 4 vCPUs (Intel Xeon).", "PBEsol+U search for the lowest filling of the orbitals (16 atoms, 6 k-points, spin-polarised, light settings): 35 s on 4 vCPUs (Intel Xeon).", "Together these used 7.5 vCPU-hours."]}}